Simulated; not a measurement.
{"material": "amorphous Si₅₉B₄₁ oxynitride with 25% N", "family": "silicate glasses and oxynitrides", "design": {"base": "Si", "second": "B", "second_percent": 41, "third": null, "third_percent": 0, "fourth": null, "fourth_percent": 0, "nitrogen": 25}, "nominal_atomic_percent": {"B": 15.8, "N": 15.37, "O": 46.1, "Si": 22.73}, "method": "One cell of this glass, which learned potentials quenched from the melt and DFT then relaxed. One cell's values scatter about the glass's. Springs kept the hot anions from pairing. So fast a quench leaves more disorder than a real glass has, and the composition may really crystallise or unmix. VASP then calculated the cells in r²SCAN+rVV10 at one k-point, without spin. A cell counts as relaxed if no force is over 0.15 eV/Å. A learned potential proposes how the ions follow a strain or a field, and directions in which it slides are pinned. That can leave one cell's modulus a fifth too high. The moduli are Voigt's averages, an upper bound. Neighbours are counted within 1.32 times the cation's usual distance to its three nearest anions, and their means are over the cations. The mean bond length averages each kind of bond's median. The formation energy is from the elements' crystals and molecules, whose runs had their own cutoff and k-meshes, with no correction. The electrons' responses are plain r²SCAN's. The spectrum is of independent electrons on a finer mesh, with the empty bands raised by HSE06's shift. Tauc's line is fitted where α is 30,000 to 200,000 per cm, and no gap is given where it ends well below the cells' lowest transitions. The index is at 633 nm, from ε∞ in a finite field, with that spectrum's dispersion.", "check_against_measurements": {"summary": "Against measurements on dense films and bulk glasses of oxides and oxynitrides, this method's mean error, and its root-mean-square error in a change, were: density 1% low and 5% (45 cases); Young's modulus 18% low and 21% (29 cases); index 1% high and 3% (34 cases); dielectric constant κ 3% low and 37% (76 cases); Tauc gap 13% low and 23% (31 cases, and 1 with no value). Over amorphous materials of all sorts, they were 1% high and 2% for 50 bond lengths, and 1% high and 13% for 53 coordination numbers. No formation energy or thermal conductivity was compared.", "properties": {"density": {"bar": "met", "least_change_taken_as_resolved": "12%"}, "Young's modulus": {"bar": "missed, with an error in a change of 21% (23% among films), against a bar of 11% and 64% for predicting no change", "least_change_taken_as_resolved": "26%"}, "refractive index": {"bar": "missed, with an error in a change of 4.1% among films, against a bar of 3.5% and 19% for predicting no change", "least_change_taken_as_resolved": "7%"}, "dielectric constant κ": {"bar": "missed, with an error in a change of 37% (45% among films), against a bar of 15% and 90% for predicting no change", "least_change_taken_as_resolved": "57%"}, "Tauc gap": {"bar": "missed, with an error in a change of 23%, against a bar of 9% and 39% for predicting no change", "least_change_taken_as_resolved": "26%"}, "mean bond length": {"bar": "missed, with an error in a change of 2.7% among films, against a bar of 2% and 22% for predicting no change", "least_change_taken_as_resolved": "4%"}, "mean coordination number": {"bar": "missed, with an error in a change of 13% (15% among films), against a bar of 10% and 69% for predicting no change", "least_change_taken_as_resolved": "17%"}}}, "caution": "Some of these results are doubtful; see the notes after them.", "atoms_in_the_cell": {"B": 17, "N": 15, "O": 47, "Si": 22}, "density_g_per_cm3": 2.296, "youngs_modulus_gpa": 74.186, "mean_coordination": 3.564, "mean_bond_length_angstrom": 1.56, "formation_energy_ev_per_atom": -2.251, "static_dielectric_constant": 4.925, "refractive_index": 1.596, "tauc_gap_ev": 5.874, "bulk_modulus_gpa": 51.762, "shear_modulus_gpa": 29.413, "electronic_dielectric_constant": 2.506, "hse06_gap_between_levels_at_gamma_ev": 4.931, "failures": [], "structure_from_the_learned_potential": {"cubic_cell_side_angstrom": 10.862, "positions_angstrom": {"B": [[4.109, 4.14, 6.185], [10.004, 9.125, 10.143], [3.939, 8.082, 3.257], [0.671, 9.815, 8.636], [3.635, 8.596, 8.228], [7.255, 6.274, 6.558], [7.76, 9.376, 9.136], [10.631, 2.756, 2.879], [6.652, 3.777, 8.645], [8.182, 9.264, 0.725], [8.702, 9.872, 3.073], [6.202, 2.142, 1.605], [0.446, 0.642, 6.682], [4.413, 8.926, 1.631], [10.407, 10.047, 3.85], [0.881, 4.469, 7.918], [2.269, 3.661, 3.39]], "N": [[1.171, 3.117, 2.609], [7.975, 5.252, 0.127], [2.805, 1.508, 8.857], [9.071, 8.694, 9.106], [0.728, 10.46, 7.551], [8.107, 3.901, 8.497], [4.013, 5.586, 6.392], [3.29, 9.165, 2.576], [9.239, 0.108, 3.941], [1.12, 3.209, 8.548], [7.32, 9.864, 10.408], [6.289, 7.185, 5.975], [9.734, 8.82, 3.458], [3.591, 7.399, 4.488], [4.986, 7.744, 2.32]], "O": [[1.118, 7.26, 3.304], [10.104, 3.726, 10.489], [9.852, 6.464, 1.948], [3.38, 2.855, 3.451], [1.452, 1.541, 6.299], [5.933, 0.847, 1.313], [5.905, 2.758, 2.81], [6.76, 2.944, 0.673], [2.645, 7.774, 7.772], [0.514, 9.207, 9.779], [3.195, 3.336, 6.761], [4.998, 3.674, 5.268], [5.258, 1.194, 4.682], [10.066, 0.913, 6.236], [10.076, 6.219, 4.607], [7.403, 6.217, 2.583], [4.904, 8.248, 7.951], [10.242, 7.288, 7.028], [7.886, 7.851, 0.687], [2.849, 2.861, 0.363], [10.833, 4.671, 6.869], [5.834, 4.27, 9.605], [6.186, 3.242, 7.458], [3.168, 10.666, 4.731], [2.404, 0.695, 2.109], [1.803, 5.457, 8.174], [1.517, 6.45, 5.813], [0.877, 10.311, 3.81], [5.512, 9.628, 5.7], [0.818, 1.767, 0.158], [2.309, 4.931, 3.902], [10.181, 2.685, 4.163], [7.589, 5.041, 6.044], [5.344, 5.642, 3.867], [3.305, 9.729, 8.876], [5.423, 5.279, 1.184], [7.127, 9.42, 7.861], [9.628, 9.442, 0.502], [7.863, 9.874, 2.044], [5.249, 0.545, 9.602], [4.291, 0.521, 7.069], [8.15, 2.444, 5.721], [4.791, 9.589, 0.55], [9.84, 5.996, 9.225], [9.09, 1.203, 10.277], [7.815, 6.735, 7.724], [9.837, 2.349, 1.852]], "Si": [[9.322, 1.533, 4.95], [3.984, 0.333, 8.652], [6.069, 8.668, 6.9], [4.92, 6.473, 5.185], [6.465, 4.469, 0.24], [2.653, 6.314, 7.13], [2.166, 6.5, 4.234], [5.8, 6.255, 2.438], [1.916, 2.476, 9.901], [7.683, 3.571, 6.794], [9.019, 4.674, 9.753], [9.243, 7.222, 8.324], [2.199, 2.312, 7.478], [4.542, 0.055, 5.548], [10.327, 7.243, 3.284], [8.353, 6.471, 1.285], [2.421, 10.429, 3.303], [4.901, 2.627, 4.047], [5.924, 10.674, 0.034], [10.71, 6.106, 6.072], [9.924, 2.194, 0.204], [1.909, 2.079, 1.479]]}}, "structure_relaxed_by_dft": {"cubic_cell_side_angstrom": 10.845, "positions_angstrom": {"B": [[4.121, 4.12, 6.193], [10.002, 9.175, 10.101], [3.934, 8.085, 3.285], [0.685, 9.782, 8.483], [3.644, 8.583, 8.222], [7.256, 6.27, 6.549], [7.749, 9.376, 9.112], [10.586, 2.737, 2.87], [6.595, 3.816, 8.639], [8.179, 9.239, 0.717], [8.666, 9.838, 3.076], [6.183, 2.143, 1.585], [0.478, 0.57, 6.602], [4.409, 8.929, 1.652], [10.364, 10.028, 3.859], [0.866, 4.449, 7.927], [2.243, 3.678, 3.387]], "N": [[1.147, 3.106, 2.626], [7.961, 5.221, 0.153], [2.796, 1.485, 8.845], [9.067, 8.7, 9.08], [0.806, 10.267, 7.311], [8.057, 3.894, 8.506], [4.023, 5.569, 6.404], [3.272, 9.152, 2.586], [9.182, 0.088, 3.962], [1.115, 3.189, 8.548], [7.312, 9.842, 10.391], [6.309, 7.185, 5.951], [9.71, 8.79, 3.463], [3.591, 7.401, 4.512], [5.004, 7.768, 2.363]], "O": [[1.129, 7.277, 3.318], [10.084, 3.694, 10.469], [9.868, 6.431, 1.941], [3.388, 2.904, 3.38], [1.464, 1.524, 6.28], [5.941, 0.837, 1.327], [5.928, 2.768, 2.796], [6.663, 2.942, 0.607], [2.65, 7.745, 7.805], [0.512, 9.319, 9.696], [3.192, 3.324, 6.759], [4.984, 3.653, 5.249], [5.204, 1.184, 4.622], [10.066, 0.91, 6.229], [10.078, 6.203, 4.601], [7.416, 6.231, 2.603], [4.904, 8.229, 7.904], [10.229, 7.261, 7.026], [7.914, 7.82, 0.668], [2.849, 2.864, 0.368], [10.809, 4.646, 6.86], [5.783, 4.366, 9.578], [6.124, 3.276, 7.45], [3.136, 10.617, 4.753], [2.427, 0.711, 2.138], [1.787, 5.436, 8.183], [1.522, 6.445, 5.835], [0.847, 10.316, 3.809], [5.509, 9.616, 5.667], [0.827, 1.75, 0.176], [2.261, 4.932, 3.932], [10.121, 2.674, 4.152], [7.588, 5.027, 6.049], [5.339, 5.635, 3.874], [3.333, 9.714, 8.881], [5.415, 5.313, 1.202], [7.118, 9.441, 7.836], [9.633, 9.443, 0.495], [7.837, 9.83, 2.038], [5.256, 0.565, 9.597], [4.308, 0.525, 7.054], [8.107, 2.415, 5.747], [4.779, 9.585, 0.562], [9.816, 5.981, 9.228], [9.127, 1.156, 10.196], [7.797, 6.734, 7.727], [9.81, 2.307, 1.833]], "Si": [[9.283, 1.519, 4.963], [3.997, 0.339, 8.639], [6.08, 8.665, 6.873], [4.922, 6.468, 5.194], [6.424, 4.495, 0.234], [2.66, 6.288, 7.156], [2.167, 6.507, 4.255], [5.811, 6.279, 2.461], [1.917, 2.459, 9.888], [7.648, 3.556, 6.806], [8.995, 4.652, 9.751], [9.229, 7.213, 8.321], [2.191, 2.298, 7.463], [4.526, 0.051, 5.528], [10.324, 7.225, 3.277], [8.361, 6.446, 1.292], [2.394, 10.407, 3.314], [4.89, 2.638, 4.007], [5.922, 10.654, 0.039], [10.702, 6.082, 6.069], [9.92, 2.152, 0.188], [1.919, 2.085, 1.499]]}}, "notes_on_the_results": {"known_limit": "Over the 6 cells of amorphous Si₅₉B₄₁ oxynitride with 25% N, 5 of the 95 B atoms have only two neighbours. The learned potential's fast quench often leaves such atoms, so boron's coordination here, and the properties that depend on it, needn't be a real glass's."}, "run_times": ["melt and quench on the learned potential PET-MAD-S 1.6 (with VASP's single points, to correct its pressure), 6 runs (99 to 101 atoms): 5,988 to 7,618 s each on 4 vCPUs (AMD EPYC).", "r²SCAN+rVV10 relaxation in VASP, 6 runs (99 to 101 atoms): 226 to 662 s each on 16 vCPUs (AMD EPYC, Intel Xeon).", "r²SCAN response to a field in VASP, 4 runs (99 to 101 atoms): 900 to 1,490 s each on 16 vCPUs (AMD EPYC, Intel Xeon).", "r²SCAN+rVV10 force constants in VASP, 4 runs (99 to 101 atoms): 428 to 605 s each on 16 vCPUs (AMD EPYC).", "r²SCAN+rVV10 elastic constants in VASP, 6 runs (99 to 101 atoms): 722 to 1,434 s each on 16 vCPUs (AMD EPYC, Intel Xeon).", "HSE06 levels in VASP, 4 runs (99 to 101 atoms): 100 to 128 s each on 16 vCPUs (AMD EPYC).", "r²SCAN optical spectrum in VASP, 4 runs (99 to 101 atoms): 580 to 818 s each on 16 vCPUs (AMD EPYC).", "r²SCAN response to a field in VASP (again, by damped steps, as the Born charges had missed their sum rule), 2 runs (99 to 101 atoms): 1,907 to 2,014 s each on 16 vCPUs (AMD EPYC)."]}